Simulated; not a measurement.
{"formula": "In5Cl4F3", "space_group": "C2/m", "property": "band gap", "method": {"name": "HSE06, without phonons or spin–orbit coupling, but for the values that name the coupling", "program": "dft", "known_error": "In our tests on 31 oxides and halides of Zn, Cd, Ga, In, Ge, Sn or Sb, HSE06's gap was nearly always narrower than the measured one, by 0.55 eV on average."}, "notes": ["HSE06's band edges were sought on its k-mesh, at points where the ground state's bands lie at or near their edges, and where its own levels pointed to a narrower gap. So a place that symmetry doesn't fix is usually taken from those bands, and is only rough.", "Coordinates of k are in the reciprocal axes of the conventional cell."], "caution": "The crystal's structure or ground state is in some doubt; see the notes after the results.", "values": {"band_gap_eV": 2.49, "gap_type": "indirect", "valence_top_at": "Γ", "conduction_bottom_at": "near k = (0, 0.45, 0)", "least_direct_gap_eV": 2.55, "least_direct_gap_at": "Γ", "band_gap_with_spin_orbit_eV": 2.47}, "structure": {"cell": {"a": 15.032, "b": 4.238, "c": 12.536, "beta": 131.31}, "sites": [["In", "2a", 0, 0, 0], ["In", "4i", 0.3408, 0, 0.2919], ["In", "4i", 0.4142, 0, 0.6923], ["Cl", "4i", 0.1281, 0, 0.9456], ["Cl", "4i", 0.148, 0, 0.534], ["F", "2b", 0, 0.5, 0], ["F", "4i", 0.152, 0, 0.2184]], "relaxed_in": "r²SCAN+rVV10", "starting_structure": "a calculated one from the Alexandria database"}, "ground_state": {"method": "r²SCAN+rVV10", "program": "dft", "energy_above_hull_meV_per_atom": 47, "band_gap_eV": 2.02, "magnetic_order": "none"}, "notes_on_the_results": {"notes": ["The gap with spin–orbit coupling is HSE06's, less the 0.02 eV that the coupling takes from the gap in r²SCAN on this structure.", "The remaining notes are on the crystal's structure and ground state.", "The crystal's relaxation moved far from the starting structure."]}, "run_times": {"this_property": ["HSE06 single point with band energies (12 atoms, 36 k-points, bands at 6 k-points): 28 s on 16 vCPUs (Intel Xeon).", "r²SCAN single point, 2 runs (12 atoms): 10 s (36 k-points) and 31 s (135 k-points) on 4 vCPUs (Intel Xeon).", "r²SCAN single point with band energies (12 atoms, 36 k-points, bands at 84 k-points): 10 s on 16 vCPUs (Intel Xeon).", "r²SCAN single point with band energies, 2 runs (12 atoms, 36 k-points): 18 s (bands at 15 k-points) and 39 s (bands at 42 k-points) on 4 vCPUs (Intel Xeon).", "r²SCAN+SOC single point with band energies (12 atoms, 36 k-points, with a search for the band edges over many further k-points): 17 s on 16 vCPUs (Intel Xeon).", "Together these used 21 vCPU-minutes.", "Of these, the runs added for a study of the band edges with spin–orbit coupling (methods run: r²SCAN, r²SCAN+SOC) used 14 vCPU-minutes.", "A calculation may also rest on runs that weren't added for it."]}}